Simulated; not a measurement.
{"formula": "MgTi2O5", "space_group": "Cmcm", "property": "relaxed structure and ground state", "method": {"name": "r²SCAN+rVV10", "program": "dft", "in_general": "The crystal is relaxed with density functional theory in a plane-wave PAW code, using r²SCAN+rVV10, with spin. That is r²SCAN, a meta-GGA functional, with the nonlocal rVV10 term for dispersion forces. DFT starts from a learned potential's guess (PET-MAD or PET-OMat) where that lies near the starting structure, and from the starting structure too where the guess goes far. A few collinear magnetic orders are tried wherever a moment survives, and the relaxation keeps the starting symmetry unless such an order lowers it. All this is at 0 K, for perfectly ordered crystals, without zero-point energy, spin–orbit coupling or a Hubbard U.", "caveats": ["Real samples have Mg and Ti partly exchanged. This is the fully ordered structure."]}, "values": {"volume_Å3_per_atom": 11.27, "density_g_per_cm3": 3.68, "formation_energy_eV_per_atom": -3.318, "cohesive_energy_eV_per_atom": 6.55, "band_gap_eV": 3.27, "least_direct_gap_eV": 3.31, "magnetic_order": "none"}, "structure": {"cell": {"a": 3.724, "b": 9.704, "c": 9.985}, "sites": [["Mg", "4c", 0, 0.1963, 0.25], ["Ti", "8f", 0, 0.1329, 0.5671], ["O", "4c", 0, 0.7828, 0.25], ["O", "8f", 0, 0.0466, 0.1133], ["O", "8f", 0, 0.3139, 0.0622]], "relaxed_in": "r²SCAN+rVV10", "starting_structure": "a calculated one from the Materials Project", "before_relaxation": {"space_group": "Cmcm", "cell": {"a": 3.741, "b": 9.735, "c": 10.001}, "sites": [["Mg", "4c", 0, 0.1964, 0.25], ["Ti", "8f", 0, 0.1333, 0.5667], ["O", "4c", 0, 0.7832, 0.25], ["O", "8f", 0, 0.0469, 0.1132], ["O", "8f", 0, 0.3134, 0.0621]]}}, "notes_on_the_results": {"notes": ["Relaxed MgTi₂O₅: space group Cmcm, 16 atoms in the primitive cell, 11.27 Å³ per atom, 3.68 g/cm³", "Neighbours: Mg has 6 O (2 at 1.99, 2 at 2.04 and 2 at 2.20 Å). Ti has 6 O at 1.80 to 2.18 Å [TiO₆ octahedron, uneven bonds, angles 77 to 105°]. O1 has 2 Ti at 2.00 Å and 2 Mg at 2.04 Å. O2 has 2 Ti at 1.80 and 1.99 Å and 1 Mg at 1.99 Å. O3 has 3 Ti (2 at 1.93 and 1 at 2.18 Å, the nearest two 149° apart) and 1 Mg at 2.20 Å. The shortest Ti–Ti distance is 2.91 Å, Mg–Ti 3.09 Å and Mg–Mg 3.72 Å.", "Formation energy: −3.318 eV per atom, from hcp Mg (space group P6_3/mmc), ω-Ti (space group P6/mmm, lower in r²SCAN+rVV10 than its usual form) and O₂ molecules.", "Cohesive energy: 6.55 eV per atom, from free atoms. The elements' own are Mg 1.82, Ti 4.92, O 2.85. The calculated values leave out spin–orbit coupling.", "Magnetism: no moments survive from a start with parallel spins.", "Band gap (r²SCAN+rVV10): 3.27 eV, indirect, from Γ to the zone-boundary point k = (0, 1, 0). The least direct gap is 3.31 eV, at Γ. Here k is in the reciprocal axes of the conventional cell."]}, "run_times": {"this_calculation": ["r²SCAN+rVV10 single point (16 atoms, 48 k-points, spin-polarised): 27 s on 4 vCPUs (Intel Xeon).", "r²SCAN+rVV10 single point (16 atoms, 240 k-points): 8 s on 16 vCPUs (AMD EPYC).", "r²SCAN+rVV10 relaxation (16 atoms, 48 k-points, 7 steps): 57 s on 4 vCPUs (Intel Xeon).", "r²SCAN+rVV10 single point with band energies (16 atoms, 48 k-points, bands at 84 k-points): 8 s on 16 vCPUs (AMD EPYC).", "r²SCAN+rVV10 single point with band energies (16 atoms, 48 k-points, bands at 8 k-points): 15 s on 4 vCPUs (Intel Xeon).", "Together these used 11 vCPU-minutes."]}}